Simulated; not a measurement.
{"formula": "CdZn4S5", "space_group": "P3m1", "property": "surface energy and band edges", "of": {"face": "(0 1 -1 1)", "terminations": ["Cd, with S at 0.43 Å, Cd (out of CdZn) at 0.70 Å and S at 1.13 Å beneath it as cut", "Zn (out of CdZn), with S at 0.24 Å, Zn at 0.64 Å and S at 0.89 Å beneath it as cut"]}, "method": {"name": "r²SCAN on a slab, with HSE06 for the band edges that are marked so", "program": "dft", "known_error": "We haven't tested such a face's values against measurement."}, "notes": ["The surface stress is rough: in our test on one face of a metal, it went from 0.8 to 1.9 N/m with the mesh and the thickness.", "The cut isn't flat, but goes round some atoms.", "The cut breaks 6.4 Zn–S (2.35 to 2.36 Å) and 2.4 Cd–S (2.48 to 2.53 Å) bonds per nm², for the two new faces together.", "The slab's two sides differ, so its energy and stress are their means, and any pair of numbers is in the order of the terminations.", "The slab is bare and stoichiometric. A learned potential (PET-OMat) chose its cut and starting positions, from which r²SCAN relaxed it, with its middle held. A reconstruction may have been missed.", "The remaining notes are on the crystal's structure and ground state.", "The gap in r²SCAN is typically 20 to 30% too narrow, by our tests."], "caution": "Some of these results are doubtful; see the notes after them.", "values": {"mean_surface_energy_J_per_m2": 0.54, "ionisation_energy_eV": null, "electron_affinity_eV": null, "mean_tensile_surface_stress_averaged_over_directions_N_per_m": 0.3, "outer_atoms_move_out_from_slab_middle_A": [{"Cd": 0.45}, {"Zn": -0.74}]}, "structure": {"cell": {"a": 3.864, "c": 31.972}, "sites": [["Cd", "1a", 0, 0, 0], ["Cd", "1a", 0, 0, 0.2094], ["Zn", "1a", 0, 0, 0.4092], ["Zn", "1a", 0, 0, 0.6029], ["Zn", "1a", 0, 0, 0.7966], ["Zn", "1b", "1/3", "2/3", 0.1027], ["Zn", "1b", "1/3", "2/3", 0.3123], ["Zn", "1b", "1/3", "2/3", 0.506], ["Zn", "1b", "1/3", "2/3", 0.6998], ["Zn", "1b", "1/3", "2/3", 0.8932], ["S", "1a", 0, 0, 0.0791], ["S", "1a", 0, 0, 0.2885], ["S", "1a", 0, 0, 0.4822], ["S", "1a", 0, 0, 0.676], ["S", "1a", 0, 0, 0.8697], ["S", "1b", "1/3", "2/3", 0.1754], ["S", "1b", "1/3", "2/3", 0.3854], ["S", "1b", "1/3", "2/3", 0.5791], ["S", "1b", "1/3", "2/3", 0.7728], ["S", "1b", "1/3", "2/3", 0.9659]], "relaxed_in": "r²SCAN", "starting_structure": "a calculated one from the Materials Project", "slab": {"atoms": 120, "thickness_A": 20.0, "surface_cell": {"a": 3.86, "b": 32.2, "gamma": 93.4}}}, "ground_state": {"method": "r²SCAN", "program": "dft", "energy_above_hull_meV_per_atom": 23, "magnetic_order": "none"}, "notes_on_the_results": {"notes": ["Once relaxed, the slab seems to have an electric field inside, which tilts its levels from one face to the other. So its levels are unreliable, and aren't given as values.", "Relaxing moves Cd atoms by up to 1.5 Å, so the values are of a face that has rearranged, and may no longer end as it was cut.", "The slab has next to no gap, because its faces have states of their own or charge passes between them. Moments or a larger reconstruction could open a gap and lower the energy."]}, "run_times": {"this_property": ["The learned potential PET-OMat, first guess at the structure, which DFT may not use (20 atoms): 10 s on 4 vCPUs (Intel Xeon).", "The learned potential PET-OMat, screening and relaxations of candidate slabs, 4 runs (at most 128 atoms): from 66 s (1 face) to 3.1 min (15 faces) on 16 vCPUs, summing to 9.2 min.", "r²SCAN relaxation in a fixed cell (120 atoms, 3 k-points, cell with vacuum, 4 steps): 98 s on 16 vCPUs (AMD EPYC).", "r²SCAN single point (120 atoms, 3 k-points, cell with vacuum): 5 s on one H100 GPU.", "r²SCAN single point, 2 runs (20 atoms): 28 s (48 k-points) and 36 s (39 k-points) on 4 vCPUs.", "r²SCAN single point (20 atoms, 560 k-points): 68 s on 16 vCPUs (AMD EPYC).", "r²SCAN relaxation in a fixed cell, 6 runs (cell with vacuum): from 76 s (80 atoms, 5 k-points, 5 steps) to 11 min (120 atoms, 20 k-points, 5 steps) on 16 vCPUs (AMD EPYC), summing to 21 min.", "r²SCAN single point, 14 runs: from 30 s (80 atoms, 4 k-points, cell with vacuum) to 11 min (120 atoms, 28 k-points, cell with vacuum) on 16 vCPUs (AMD EPYC), summing to 43 min.", "r²SCAN single point, 2 runs (20 atoms, 48 k-points): 34 s each on 4 vCPUs (AMD EPYC).", "r²SCAN single point with band energies, 3 runs (cell with vacuum): from 4.5 min (120 atoms, 6 k-points, bands at 15 k-points) to 21 min (120 atoms, 28 k-points, bands at 14 k-points) on 16 vCPUs (AMD EPYC), summing to 32 min.", "r²SCAN single point with band energies, 2 runs (20 atoms, bands at 1 k-point): 13 s (36 k-points) and 13 s (27 k-points) on 4 vCPUs (AMD EPYC).", "HSE06 single point (20 atoms, 36 k-points): 25 s on 16 vCPUs (AMD EPYC).", "HSE06 single point, 3 runs (cell with vacuum): from 5.1 min (120 atoms, 2 k-points) to 13 min (80 atoms, 6 k-points) on 16 vCPUs (AMD EPYC), summing to 24 min.", "Together these used 35 vCPU-hours and 5 s of an H100.", "These runs were for 4 cuts of its faces together."]}}